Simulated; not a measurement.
{"series": "Capture at the (0/-1) level of Li on a cation's site, in several hosts", "what_changes": "the host", "about": "These values are gathered from the members' own records, and the series may have further members that aren't given here. A pair of members is compared in the methods that have both. The methods disagree on it if two put it in opposite orders, each by more than any stated margin, and it's otherwise too close to tell if one is within that margin. Signs are counted likewise. A percentage is null where the mean size is within the margin. Agreement between methods doesn't show that they're right.", "quantities": [{"quantity": "the level above the valence band, in eV"}, {"quantity": "the mean of the two charges' relaxation energies, in eV", "methods_and_checks": ["DFT, in supercells of 120 to 224 sites, with the screened hybrid HSE06, r²SCAN with 1/ε∞ of exact exchange (DD-r²SCAN), the middle-range hybrid HISS and plain r²SCAN. Each has its own band edges and its own curves, along the line between the two charges' minima. A small v is a vacancy. These missed their lab check: 20 in HSE06, mostly in GaN, were too large by 0.17 eV on average (53% of their mean), as an offset and not a factor, though changes within a host were good to 28%."], "members": [{"member": "Li_In in zinc-blende InP", "note": "Its own record has further notes. HSE06's and DD-r²SCAN's rest on an extended curve. In HSE06 and DD-r²SCAN the relaxation energy of Li_In(-1) is from a calculated point that the curves leave out, where the carrier has partly spread. In HISS the relaxation energy of Li_In(0) is from a calculated point that the curves leave out, where the carrier has partly spread."}, {"member": "Li_Zn in wurtzite ZnO", "note": "Its own record has further notes. HSE06's, DD-r²SCAN's and HISS's rest on an extended curve.", "HISS": 1.18}, {"member": "Li_Zn in crystalline InGaZnO₄, with Ga and Zn ordered in rows", "note": "Its own record has further notes. HSE06's, DD-r²SCAN's and HISS's rest on an extended curve.", "HSE06": 1.32, "DD-r²SCAN": 1.46, "HISS": 1.57}, {"member": "Li_Ga in wurtzite GaN", "note": "Its own record has further notes. HSE06's, DD-r²SCAN's and r²SCAN's rest on an extended curve.", "HSE06": 0.57, "DD-r²SCAN": 0.65, "HISS": 0.81, "r²SCAN": 0.24}, {"member": "Li_Ga in β-Ga₂O₃", "note": "It lies on site 1 of Ga's 2 kinds (4 O at a mean 1.84 Å in the crystal). Its own record has further notes. r²SCAN's rests on an extended curve.", "HSE06": 1.12, "DD-r²SCAN": 1.36, "HISS": 1.42, "r²SCAN": 0.72}, {"member": "Li_Zr in monoclinic ZrO₂", "note": "r²SCAN's rests on an extended curve.", "HSE06": 1.51, "DD-r²SCAN": 1.56, "HISS": 1.71, "r²SCAN": 1.25}, {"member": "Li_Al in wurtzite AlN", "note": "Its own record has further notes.", "DD-r²SCAN": 0.86, "HISS": 0.96, "r²SCAN": 0.48}, {"member": "Li_Hf in monoclinic HfO₂", "note": "HSE06's and r²SCAN's rest on an extended curve.", "HSE06": 1.53, "DD-r²SCAN": 1.57, "HISS": 1.71, "r²SCAN": 1.23}, {"member": "Li_Mg in rock-salt MgO", "note": "HSE06's, DD-r²SCAN's and HISS's rest on an extended curve.", "HSE06": 0.99, "DD-r²SCAN": 1.44}, {"member": "Li_Al in α-Al₂O₃", "note": "Its own record has further notes. HSE06's and HISS's rest on an extended curve.", "HSE06": 3.74, "DD-r²SCAN": 4.33, "HISS": 4.51}, {"member": "Li_Be in wurtzite BeO", "note": "HSE06's, HISS's and r²SCAN's rest on an extended curve.", "HSE06": 1.23, "DD-r²SCAN": 1.61, "HISS": 1.6, "r²SCAN": 0.65}]}, {"quantity": "the classical barrier to capturing an electron, in eV, where the level is in the gap and the curves give one under 2.5", "methods_and_checks": ["DFT, in supercells of 120 to 224 sites, with the screened hybrid HSE06, r²SCAN with 1/ε∞ of exact exchange (DD-r²SCAN), the middle-range hybrid HISS and plain r²SCAN. Each has its own band edges and its own curves, along the line between the two charges' minima. A small v is a vacancy. These missed their lab check: half of 16 in HSE06 were 0.12 to 2.3 eV where the measured activation energy is under 0.09, so a high one doesn't show that the real capture is slow."], "members": [{"member": "Li_In in zinc-blende InP", "note": "Its own record has further notes."}, {"member": "Li_Zn in wurtzite ZnO", "note": "Its own record has further notes."}, {"member": "Li_Zn in crystalline InGaZnO₄, with Ga and Zn ordered in rows", "note": "Its own record has further notes."}, {"member": "Li_Ga in wurtzite GaN", "note": "Its own record has further notes. HSE06's is 1.4 to 2.3, by where the extension begins. DD-r²SCAN's and HISS's rest on an extended curve. In HSE06 the range of the electron's barrier includes an extension from a point at which two orbitals seem to mix, which tends to be too high."}, {"member": "Li_Ga in β-Ga₂O₃", "note": "It lies on site 1 of Ga's 2 kinds (4 O at a mean 1.84 Å in the crystal). Its own record has further notes. HSE06's is 0.6 to 0.8, by where the extension begins. DD-r²SCAN's, HISS's and r²SCAN's rest on an extended curve."}, {"member": "Li_Zr in monoclinic ZrO₂"}, {"member": "Li_Al in wurtzite AlN", "note": "Its own record has further notes. HSE06's is over 2.5."}, {"member": "Li_Hf in monoclinic HfO₂"}, {"member": "Li_Mg in rock-salt MgO", "note": "HSE06's is over 2.5."}, {"member": "Li_Al in α-Al₂O₃", "note": "Its own record has further notes. HSE06's is 0.2 to 0.4, by where the extension begins."}, {"member": "Li_Be in wurtzite BeO", "note": "HSE06's is over 2.5."}]}, {"quantity": "the classical barrier to capturing a hole, in eV, where the level is in the gap and the curves give one under 2.5"}]}